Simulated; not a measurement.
{"formula": "BiGa2Al(BO3)4", "space_group": "C2", "property": "vacancy", "of": {"defect": "Bi vacancy", "charge": 0}, "method": {"name": "r²SCAN supercell, relaxed in a fixed cell", "program": "dft", "known_error": "In 25 pure metals the vacancy's energy was 0.3 eV from the measured one on average and up to 1.1 eV off, and five vacancies other than O's in compounds with a gap were 0.2 to 1.1 eV too low; no alloy or metallic compound was checked, and of magnetic compounds only two oxides, whose O vacancies were 0.3 and 0.9 eV too high."}, "notes": ["It is in a supercell of 120 atoms that repeats every 11.2 Å.", "In the compound the chemical potential of Bi is at most its element's, and wherever it is lower, the vacancy costs less by as much.", "Only the neutral defect was calculated, though in a crystal with a gap a charged one may cost less.", "The values leave out spin–orbit coupling.", "The remaining notes are on the crystal's structure and ground state.", "With spin–orbit coupling a gap in r²SCAN is usually too narrow, so it needn't be nearer the real one than the gap without."], "caution": "Some of these results are doubtful; see the notes after them.", "values": {"formation_energy_with_its_atom_put_in_its_element_eV": 7.89, "the_same_with_no_atom_moved_eV": 8.6, "element_as": "rhombohedral Bi (space group R-3m)", "change_of_net_moment_muB": 3.0}, "structure": {"cell": {"a": 7.351, "b": 9.45, "c": 6.007, "beta": 113.42}, "sites": [["Bi", "2a", 0, -0.0005, 0], ["Ga", "4c", 0.2248, 0.2219, 0.5557], ["Al", "2a", 0, 0.554, 0], ["B", "2b", 0, 0.4998, 0.5], ["B", "2b", 0, 0.9442, 0.5], ["B", "4c", 0.222, 0.2776, 0.0556], ["O", "2b", 0, 0.0896, 0.5], ["O", "2b", 0, 0.3535, 0.5], ["O", "4c", 0.0672, 0.5717, 0.3461], ["O", "4c", 0.0919, 0.8763, 0.3731], ["O", "4c", 0.1719, 0.2013, 0.2169], ["O", "4c", 0.1975, 0.421, 0.0286], ["O", "4c", 0.1999, 0.7031, 0.0842]], "relaxed_in": "r²SCAN", "starting_structure": "a calculated one from the Materials Project"}, "ground_state": {"method": "r²SCAN", "program": "dft", "energy_above_hull_meV_per_atom": 8, "magnetic_order": "none"}, "notes_on_the_results": {"notes": ["Relaxing moves the nearest atoms: 6 O by 0.07 Å outwards on average.", "The crystal's gap in r²SCAN is 4.57 eV, and the vacancy leaves 3.0 holes in the valence band or near it.", "Many real oxides, nitrides and halides trap a hole on one or two anions beside a cation's vacancy, and a functional without exact exchange tends to spread it. So such a vacancy's empty levels may lie much deeper in the gap, and nothing here shows that it is a shallow acceptor.", "A learned potential (PET-OMat) gave DFT its first guess. It also pushed the atoms around this vacancy to look for other minima, and the lowest that it reached in that way led DFT to the same energy as another starting structure. Seven further starting structures for DFT had a new bond between two of the vacancy's anions, or one anion moved into the empty site. Those gave no clearly lower form. Also relaxed: the same site from a starting structure with bonded anions, 0.42 eV higher (its largest move is O's 1.50 Å and its shortest new contact is O–O at 1.46 Å); the same site from a starting structure with bonded anions, 0.64 eV higher (its largest move is O's 1.53 Å and its shortest new contact is O–O at 1.47 Å); the same site from a starting structure with an anion in the empty site, 1.58 eV higher (its largest move is O's 1.91 Å and its shortest new contact is O–O at 1.37 Å).", "The remaining notes are on the crystal's structure and ground state.", "Without spin–orbit coupling, a wide gap in r²SCAN of an oxide of Bi is typically within about 10% of the measured edge of absorption."]}, "run_times": {"this_property": ["The learned potential PET-OMat, relaxations of a supercell with a vacancy (119 atoms, 1 defect position): 2.3 min on 16 vCPUs (AMD EPYC).", "r²SCAN relaxation in a fixed cell, 19 runs (8 k-points): from 35 s (120 atoms, 5 steps) to 2.0 min (119 atoms, 15 steps) on 16 vCPUs (AMD EPYC), summing to 27 min.", "r²SCAN single point, 29 runs: from 26 s (20 atoms, 162 k-points) to 3.5 min (119 atoms, 8 k-points, spin-polarised) on 16 vCPUs, summing to 36 min.", "r²SCAN single point (20 atoms, 48 k-points): 29 s on 4 vCPUs (Intel Xeon).", "Together these used 18 vCPU-hours.", "Its runs, timed or not, include those on the perfect crystal, but not any shared ones behind its element's energy."]}}